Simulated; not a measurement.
{"formula": "CaRhP", "space_group": "I4_1md", "property": "orbital make-up of the electronic states", "method": {"name": "r²SCAN, with Löwdin's projections of the states", "program": "our DFT code", "known_error": "In our tests on 61 crystals, our DFT code and VASP agreed within 0.05 eV on a centre and 1 point on a share nine times in ten, but another choice of orbitals often changes a share by 10 to 60% of itself, and typically moves a centre by 0.1 eV, or by 0.3 for an early metal's d and 0.7 for a metal's p."}, "notes": ["Our DFT code projects the states on free atoms' orbitals, made orthogonal by Löwdin's method, and our own script averages over energy, so counts and shares are approximate.", "A shell's centre is the mean energy of the middle 80% of its filled states, over all its element's atoms, and its marks are the means around their 10% and 90% points. Its count includes its share of the bonds, so a formally empty shell has one too.", "Energies are from the Fermi level, and states are counted down to −12 eV, or −17 for P 3p. A shell may have gaps between its marks, so its centre is a mean and needn't be a level. Weight in a distant band can pull a mark far out, and the centre too.", "Densities of states are of both spins, and are converged to about 5%, except beside narrow peaks and in dips. Those at the Fermi level are averaged over about 0.1 eV, so beside a steep edge they take in its tail.", "The rest of the states lies in shells that aren't named, such as most elements' outer s, or in no orbital, as between the atoms. Most metals' empty p shells aren't projected on, so their neighbours' counts and shares take in part of that weight.", "The empty d shell of Ca is projected on for the shares, and not for the counts.", "The d shell of Ca is wide enough to take in part of the neighbours' states, so its weight at the Fermi level can be too high."], "caution": "The crystal's structure or ground state is in some doubt; see the notes after the results.", "structure": {"cell": {"a": 4.142, "c": 13.319}, "sites": [["Ca", "4a", 0, 0, 0], ["Rh", "4a", 0, 0, 0.4136], ["P", "4a", 0, 0, 0.5844]], "relaxed_in": "r²SCAN", "starting_structure": "a calculated one, made by putting other elements into a structure from the Materials Project or the Crystallography Open Database and relaxing it with the learned potential PET-OMat"}, "values": {"filled_shells": {"Rh 4d": {"electrons_per_atom": 8.6, "centre_eV": -2.76, "lower_mark_eV": -5.0, "upper_mark_eV": -1.0}, "P 3p": {"electrons_per_atom": 4.0, "centre_eV": -3.8, "lower_mark_eV": -5.4, "upper_mark_eV": -0.8}}, "states_at_the_fermi_level_per_eV_per_atom": 0.5, "mean_states_per_eV_per_atom_in_ranges_from_the_fermi_level": {"−1.5 to 0 eV": 0.64, "−0.3 to 0 eV": 0.32, "0 to 0.3 eV": 0.45, "0 to 1.5 eV": 0.43}, "shares_at_the_fermi_level_percent": {"Rh 4d": 46, "P 3p": 31, "Ca 3d": 15, "the rest": 8}, "states_at_the_fermi_level_per_eV_per_atom_of_its_element": {"Ca 3d": 0.23, "Rh 4d": 0.68, "P 3p": 0.47}}, "ground_state": {"method": "r²SCAN", "program": "our DFT code", "energy_above_hull_meV_per_atom": 34, "magnetic_order": "none"}, "notes_on_the_results": {"notes": ["Within 1.5 eV of the Fermi level the density of states, per eV and atom and averaged over about 0.1 eV, is highest (0.98) at −1.30 eV. It stays above half of that from −2.93 to −0.43 eV, which reaches beyond those 1.5 eV. Within 1.5 eV of the Fermi level it is lowest (0.22) at −0.20 eV.", "The remaining notes are on the crystal's structure and ground state.", "The crystal lies 34 meV per atom above another structure of this formula, one from OQMD in space group P2_13."]}, "run_times": {"this_property": ["Our DFT code, r²SCAN single point with density of states, 2 runs (6 atoms, 9×9×9 k-mesh, 17×17×17 k-mesh for the density of states): 21 to 23 s each on 16 vCPUs (AMD EPYC).", "Of these, the runs added for the analysis of the shells (methods run: r²SCAN) used 5.6 vCPU-minutes.", "Of these, the runs added for the analysis of the Fermi level (methods run: r²SCAN) used 6.1 vCPU-minutes.", "A calculation may also rest on runs that weren't added for it."]}}